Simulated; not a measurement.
{"formula": "Sb2AsSe2", "space_group": "C2/m", "property": "refractive index and optical absorption", "method": {"name": "r²SCAN+rVV10 by independent particles, moved to HSE06's gap, without excitons, local fields, phonons or spin–orbit coupling", "program": "dft", "known_error": "In our tests on 54 crystals with direct gaps over 1.2 eV, it missed the refractive index measured below the gap by 3% on average, while Abbe numbers were about a quarter too high, and absorption near the edge was often only half the measured."}, "notes": ["Local fields would lower the index and the absorption most for light polarised perpendicular to its layers. In our tests on four layered semiconductors, that index less the one within the layers was 0.2 to 0.6 too high, so a large birefringence may be half the real one, and a small one many times too small or of the wrong sign. If p, d or f levels of Sb form a band edge, spin–orbit coupling mixes them, which can brighten a weak or forbidden transition, though not one that parity forbids, and can shrink the spread between polarisations.", "Coordinates of k are in the reciprocal axes of the conventional cell.", "The remaining notes are on the crystal's structure and ground state.", "The ground state's two gaps alone don't show whether spin–orbit coupling has inverted the bands."], "caution": "Some of these results are doubtful; see the notes after them.", "values": {"refractive_index_at_long_wavelengths": 4.28, "electronic_permittivity": 18.3, "refractive_index_at_589_nm": 4.89, "refractive_index_at_589_nm_by_polarisation": {"at 3° from a": 3.96, "nearly perpendicular to the ab plane": 4.82, "along b": 5.74}, "birefringence_at_long_wavelengths": 0.434, "birefringence_at_589_nm": 1.775, "abbe_number": null, "onset_of_direct_absorption_at_1_per_μm_eV": 0.55, "onset_above_band_gap_eV": 0.23, "onset_of_direct_absorption_at_10_per_μm_eV": 1.39, "direct_absorption_at_589_nm_per_μm": 23, "efficiency_of_an_ideal_solar_cell_0.5_μm_thick_by_direct_absorption_percent": 5.2}, "structure": {"cell": {"a": 11.144, "b": 4.035, "c": 12.978, "beta": 114.29}, "sites": [["Sb", "4i", 0.0875, 0, 0.3982], ["Sb", "4i", 0.288, 0, 0.837], ["As", "4i", 0.1145, 0, 0.0117], ["Se", "4i", 0.328, 0, 0.4207], ["Se", "4i", 0.4805, 0, 0.77]], "relaxed_in": "r²SCAN+rVV10", "starting_structure": "a calculated one, made by putting other elements into a structure from the Materials Project or the Crystallography Open Database and relaxing it with the learned potential PET-OMat"}, "ground_state": {"method": "r²SCAN+rVV10", "program": "dft", "energy_above_hull_meV_per_atom": 0, "magnetic_order": "none"}, "notes_on_the_results": {"notes": ["Every transition is moved up by 0.21 eV, which makes the least direct gap 0.52 eV, as in HSE06. The band gap in HSE06 is 0.32 eV, and without phonons nothing is absorbed between the two.", "The transition across r²SCAN+rVV10's least direct gap, at a point near k = (0.95, 0.01, −0.87), is weak: its Kane energy 2|p|²/m is 0.62 eV, as a mean over polarisations. The first transition at that point whose mean Kane energy is 1 eV or more lies 0.82 eV higher.", "Some polarisation reaches 1 per μm at 0.52 eV, and at 1.07 eV all of them do, a spread of 0.55 eV. The first polarisation lies at 30° from a and the last along b, 90° apart.", "Up to 8 eV, the mean ε₂, smoothed, has peaks of 2.8 at 0.7 eV and 27 at 3.1 eV.", "Light of 589 nm lies above the direct gap, so the index there is the real part of a complex one, which we haven't tested and which can change fast with the wavelength. The mean index rises by 0.3664 from 656 to 486 nm, for an Abbe number of 10.6, which doesn't count, since the crystal absorbs at or near those wavelengths.", "Sunlight (AM1.5G) offers 68.7 mA/cm² above the band gap of 0.32 eV, of which a film 500 nm thick on a mirror, with no reflection at its front, absorbs 62.8 by direct transitions. With only the radiative loss of a perfect absorber with that gap, a film's efficiency would be 5.2%.", "Spin–orbit coupling, which is left out, narrows the least direct gap by 0.05 eV, and may move the onsets by as much.", "The onsets share the error of HSE06's gap. In our tests on 27 semiconductors to which it gave under 1 eV, HSE06 missed the measured gap by 0.2 eV on average.", "The remaining notes are on the crystal's structure and ground state.", "In r²SCAN+rVV10, a gap as narrow as this crystal's is often half the real one, or less."]}, "run_times": {"this_property": ["HSE06 single point with band energies, 2 runs (10 atoms, 100 k-points): 55 s (bands at 5 k-points) and 56 s (bands at 7 k-points) on 16 vCPUs (AMD EPYC).", "r²SCAN+rVV10 single point with independent-particle optics, 2 runs (10 atoms, 144 k-points): 16 s (1 k-point for the optics, 14 empty bands) and 4.7 min (49 empty bands) on 16 vCPUs (AMD EPYC).", "Together these used 1.8 vCPU-hours."]}}